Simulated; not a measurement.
{"title": "FNO breaking the Si–O back bond of (*O)₂SiF₂, on amorphous SiO₂ with 4.1 F per nm², at site 2", "sort": "cleavage of a back bond", "process": "chemical etching, by neutral molecules or atoms in a vacuum, with no ions, light or solvent", "equation": "(*O)₂SiF₂ + FNO(g) → (*O)SiF₃ + *ONO", "notation": "A star marks an atom that is bound to the rest of the solid, a dot a dangling bond, and (g) one molecule or atom in the gas.", "surface": "amorphous SiO₂ with 4.1 F per nm². The values are those of this slab's site 2 alone, and a glass's other sites can differ widely, even with the same formula.", "molecules": ["FNO, nitrosyl fluoride"], "series": [{"series": "A molecule breaks one of a surface atom's bonds (the proton's relay: none; the surface: amorphous SiO₂ with 4.1 F per nm²; the site: 2; the bond: to *O (a back bond); the atom's end groups: F₂; the atom's bonds to the solid: 2)", "what_changes": "the etchant", "here": "FNO"}, {"series": "A molecule breaks one of a surface atom's bonds (the etchant: FNO; the proton's relay: none; the atom's end groups: F₂; the atom's bonds to the solid: 2; the kind of bond: one to the solid)", "what_changes": "the surface and its site", "here": "amorphous SiO₂ with 4.1 F per nm²; site 2; (*O)₂SiF₂; bond to *O (a back bond)"}, {"series": "A molecule breaks one of a surface atom's bonds (the etchant: FNO; the proton's relay: none; the surface: amorphous SiO₂ with 4.1 F per nm²; the site: 2; the atom's end groups at first: F₂; the kind of bond: one to the solid; the earlier steps' gas: HF)", "what_changes": "the number of earlier steps on that atom", "here": "0, (*O)₂SiF₂, bond to *O (a back bond)"}], "method": {"slab": "The slab was cut from a glass that the learned potential PET-MAD-S 1.6 quenched from the melt, and that r²SCAN+rVV10 relaxed to zero stress. Its lower part is held, and the cut bonds there are capped with H or OH. That potential chose which silanols to condense, and annealed the top, and r²SCAN+rVV10 then chose among several forms. F took the place of every silanol's OH, and one Si bears two. For this record DFT relaxed all but the 34 held atoms of the slab's 95 (Si₂₉H₆O₅₄F₆), in a periodic cell of 12.05 by 12.04 Å at 91° (1.45 nm²) that is 25 Å high. The cell's sides and the held atoms' places were set beforehand, with our DFT code, another plane-wave PAW code.", "dft": "Plane-wave PAW DFT in VASP 6.6.1, with a cutoff of 500 eV, the Γ point alone, Gaussian smearing of 0.01 eV and a dipole correction. Each gas is one molecule in a box, at the same cutoff. The PAW datasets are VASP's F_GW_new, H_GW, N_GW_new, O_GW_new and Si, whose projectors are applied in real space on slabs. Structures were converged on r²SCAN+rVV10's own forces, to 0.03 eV/Å unless a doubt says otherwise, by our optimiser, in which a learned potential only chooses the next point. Each energy is then a single point from a fresh start, with its total moment held at a whole number. Where a closed shell on a slab had orbitals that polarise easily, or a narrow gap, a start with opposed moments was tried too, and a triplet if that won, if the gap was narrow or, in r²SCAN+rVV10, if one atom had filled and empty levels close together. A molecule with a small gap was tried at other total moments. Other methods began from r²SCAN+rVV10's moments, and on a slab kept an open shell's total. The lowest state is given, and that search can miss a lower one. The values in HSE06-D3(BJ), rev-vdW-DF2 and RPBE are such single points on r²SCAN+rVV10's structures, and not those methods' own minima or saddles. RPBE has no dispersion term, so can put a state that dispersion binds, as it does a large adsorbed molecule, far too high. Short launches in RPBE start each run, seed its spins, and print the charges of r²SCAN+rVV10's orbitals, which they then hold still. Their energies and forces, of which VASP can warn, aren't used. HSE06's exact exchange is on VASP's coarser grid (PRECFOCK = Fast), which by an estimate puts about 1% of such cases off by 0.02 to 0.05 eV, or over 10% of a small value.", "search": "Paths were searched with the potential PET-MAD (PET-MAD-S 1.6, learned from r²SCAN without spin), with D3(BJ) added. From 2 choices of reacting atoms it relaxed 112 poses with the bonds half made, tried to climb from 16 of them to saddles, and drove the bonds from 10 other starts, and found 10 paths, repeats included. 5 of the lowest paths were then tried in DFT. The record gives one that runs downhill from the gas if there is one, and otherwise the lowest, preferring those without side reactions. Each saddle has a negative curvature in DFT, and was followed down on both sides. A lower path, or another reaction altogether, may exist. Any barrier between the gas and the path's start wasn't searched for in DFT. Beside those counts, a second search from 34 new starts, with another learned potential, offered DFT two further paths. The path that is given came from it. Paths that begin after some other reaction were refused. That was so for 8 of the first search's tries, so another reaction may come first. The lowest product was also sought by a second search, from new starts.", "clusters": "A value “on a cluster” is the slab's in HSE06-D3(BJ), plus the named method's less HSE06-D3(BJ)'s on H4F3NO3Si2, which is cut from each structure around the reacting atoms, with H on its 4 cut bonds. A gas is its own cluster. Those runs are PySCF's, all-electron and scalar-relativistic (X2C), with density fitting and no counterpoise correction. The functionals are in x2c-TZVPPall with added diffuse functions, and the VV10 and rVV10 terms are evaluated on densities that were converged without them. CCSD(T) is on restricted Hartree–Fock orbitals in x2c-TZVPPall, with a frozen core, and without the empty natural orbitals that MP2 and HSE06 hardly fill. MP2 adds those orbitals and the step to x2c-QZVPPall with diffuse functions, without extrapolating. Whatever the cluster leaves out, such as most of a molecule's binding by dispersion, stays the hybrid's. As a test of the cut, the change from r²SCAN+rVV10 to HSE06-D3(BJ) in the barrier differs by 0.07 eV between cluster and slab, or 20% of that value. In six steps of deposition, ωB97M-V's values on a cluster lay a mean 0.07 eV (6%) from its values on the whole slab in our DFT code, mostly binding more, and 0.19 eV (25%) for one adsorption.", "zero_point_terms": "They are harmonic, from the vibrations of 9 atoms at and around the reacting bonds, with all the others held. DFT's are from central differences of 0.03 Å, which soften the turning of an X–H, so that a free H₂'s or HF's reads up to about 200i cm⁻¹. "}, "known_errors": ["Where 17 saddles from the same search were set against experiments, mostly for small molecules on silicon and metals, r²SCAN+rVV10's energy from the gas was off by 0.38 eV on average (70% of their mean size), and too low in 16. Against seven measured activation energies of eliminations from silanes, halodisilanes and germanes in the gas, r²SCAN+rVV10 with zero-point terms was off by 0.18 eV on average (8%), and missed our mark on the changes between like reactions (0.28 eV off, or about 100% of their mean size). On those molecules ωB97M-V (7%) and CCSD(T) (5%) met our marks. The highest step of one atom's removal didn't predict the measured activation energies of eight whole etches of Si and SiO₂, and missed our mark. Three of those, all by halogens or their atoms, had a stage for which no path to a stable product was found, and the other five were off by 0.8 eV on average (about 80%). These checks, and any counts of repeated searches, are from calculations in our DFT code, another code. The quickest 26 of 28 steps that were searched afresh in both codes had the same sort of outcome, though in one a search found only a part of the path. Their r²SCAN+rVV10 barriers and other energies differed by a mean 0.018 eV (under 2%), and by at most 0.05 eV but for two reaction energies (0.13 and 0.28 eV), whose searches probably found different products. The other 2 weren't compared.", "In a random 44 steps with a whole barrier, a harder search from another seed moved that by a mean 0.04 eV (3%), and lowered no highest saddle by over 0.05 eV, but in two it found only a barrier 0.3 or 0.5 eV (5 or 48%) higher. Of eight with a partial or stray path, it lowered one by 1.05 eV (75% of those barriers' mean). Of 11 with no barrier, it gave a saddle in one. ", "Energies are electronic ones, extrapolated to no smearing, with no zero-point, thermal or entropy terms and no spin–orbit coupling. They hold for this slab and coverage, and the slab's size wasn't varied for this case."], "doubts": ["In this step both of the molecule's halves form new bonds. A step in which one atom is taken and the rest escapes as a radical wasn't searched, and may be easier."], "reacting_bonds": {"mechanism_searched": "The reacting Si atom gains F, and the O atom from which it parts gains NO.", "site_and_mechanism": "directly", "bonds_to_form": ["Si72–F96", "O70–N97"], "bonds_to_break": ["F96–N97", "Si72–O70"]}, "outcome": "Two saddles were found on the path.", "values": [{"quantity": "barrier", "definition": "The energy of saddle 2 less that of the adsorbed complex. It's the path's largest rise from a minimum to a later saddle. The path itself starts 0.11 eV above the latter, and no barrier between those two was calculated.", "eV": {"r²SCAN+rVV10": 0.36, "CCSD(T) on a cluster": 0.4, "HSE06-D3(BJ)": 0.46, "rev-vdW-DF2": 0.4, "RPBE": 0.59, "ωB97M-V on a cluster": 0.42}, "agreement": "The slab's 3 methods with dispersion span 0.10 eV, or 28% of r²SCAN+rVV10's value.", "zero_point_term_to_add_eV": {"r²SCAN+rVV10": 0.01}}, {"quantity": "saddle's energy from the gas", "definition": "The energy of saddle 2 less that of the reactants apart. It's negative where the saddle lies below the gas's level.", "eV": {"r²SCAN+rVV10": 0.0, "CCSD(T) on a cluster": 0.13, "HSE06-D3(BJ)": 0.21, "rev-vdW-DF2": 0.11, "RPBE": 0.76, "ωB97M-V on a cluster": 0.16}, "agreement": "The slab's 3 methods with dispersion span 0.21 eV.", "zero_point_term_to_add_eV": {"r²SCAN+rVV10": 0.03}}, {"quantity": "reverse barrier", "definition": "The energy of saddle 2 less that of the path's end. It's the largest such rise on the way back from the path's end.", "eV": {"r²SCAN+rVV10": 0.18, "CCSD(T) on a cluster": 0.26, "HSE06-D3(BJ)": 0.25, "rev-vdW-DF2": 0.17, "RPBE": 0.28, "ωB97M-V on a cluster": 0.23}, "agreement": "The slab's 3 methods with dispersion span 0.08 eV, or 44% of r²SCAN+rVV10's value.", "zero_point_term_to_add_eV": {"r²SCAN+rVV10": 0.01}}, {"quantity": "largest rise", "definition": "Each method's own largest rise from one state to a later one, between the reactants and the products, among the states that it calculated. In r²SCAN+rVV10 it's from the adsorbed complex to saddle 2.", "eV": {"r²SCAN+rVV10": 0.36, "CCSD(T) on a cluster": 0.4, "HSE06-D3(BJ)": 0.46, "rev-vdW-DF2": 0.4, "RPBE": 0.76, "ωB97M-V on a cluster": 0.42}, "agreement": "The slab's 3 methods with dispersion span 0.10 eV, or 28% of r²SCAN+rVV10's value.", "zero_point_term_to_add_eV": {"r²SCAN+rVV10": 0.01}}, {"quantity": "adsorption energy", "definition": "The energy of the adsorbed complex less that of the reactants apart. It's negative where the gas binds, before it reacts. Only places near the reacting sites were searched.", "eV": {"r²SCAN+rVV10": -0.36, "CCSD(T) on a cluster": -0.26, "HSE06-D3(BJ)": -0.25, "rev-vdW-DF2": -0.29, "RPBE": 0.16, "ωB97M-V on a cluster": -0.26}, "agreement": "The slab's 3 methods with dispersion agree on the sign, and span 0.11 eV, or 31% of r²SCAN+rVV10's value. RPBE, without dispersion, has the opposite sign to r²SCAN+rVV10.", "zero_point_term_to_add_eV": {"r²SCAN+rVV10": 0.02}}, {"quantity": "reaction energy", "definition": "The energy of the path's end less that of the reactants apart. It's negative where the step releases energy. The product is the minimum in which this path ends, and may not be the lowest.", "eV": {"r²SCAN+rVV10": -0.17, "CCSD(T) on a cluster": -0.13, "HSE06-D3(BJ)": -0.04, "rev-vdW-DF2": -0.06, "RPBE": 0.47, "ωB97M-V on a cluster": -0.06}, "agreement": "The slab's 3 methods with dispersion agree on the sign, and span 0.13 eV, or 76% of r²SCAN+rVV10's value. RPBE, without dispersion, has the opposite sign to r²SCAN+rVV10.", "zero_point_term_to_add_eV": {"r²SCAN+rVV10": 0.03}}, {"quantity": "reaction energy to the lowest product found", "definition": "The same equation's energy, to the lowest product of a separate search over sites and conformers, which a learned potential proposed and DFT relaxed. No path to that product was calculated. This case's series take this value. Its route or site: directly. In it O70 is bonded to Si79 and N97; Si72 is bonded to F93, F92, F96 and O60; F96 is bonded to Si72; N97 is bonded to O98 and O70.", "eV": {"r²SCAN+rVV10": -0.23, "HSE06-D3(BJ)": -0.1, "rev-vdW-DF2": -0.14, "RPBE": 0.25}, "agreement": "The slab's 3 methods with dispersion agree on the sign, and span 0.13 eV, or 57% of r²SCAN+rVV10's value. RPBE, without dispersion, has the opposite sign to r²SCAN+rVV10."}], "rate_constants": {"about": "log₁₀ of rates in s⁻¹ over one saddle at one site, by harmonic transition-state theory. Each takes its method's energies, and r²SCAN+rVV10's quantum vibrations of the atoms that the zero-point terms cover, with those under 50 cm⁻¹ raised to that. The spread is that of the methods with dispersion. It isn't the whole error, since tunnelling, other paths, anharmonic motion and the other atoms' entropy are left out. None is given where a barrier is too low for the theory, or from a molecule that the method binds by under 3kT. They haven't been checked against measurements, and aren't rates of growth or etching.", "tables": [{"of": "From the gas over saddle 2. It's for a free site and an ideal gas at 1 Torr, and holds while adsorbed molecules mostly desorb again. None is given where they would mostly fill the site.", "rates": [{"celsius": 25, "log10_per_second": {"r²SCAN+rVV10": 0.0, "CCSD(T) on a cluster": -2.2, "HSE06-D3(BJ)": -3.6, "rev-vdW-DF2": -1.8, "RPBE": -12.8, "ωB97M-V on a cluster": -2.8}, "spread_in_decades": 3.6}, {"celsius": 250, "log10_per_second": {"r²SCAN+rVV10": 0.4, "CCSD(T) on a cluster": -0.8, "HSE06-D3(BJ)": -1.6, "rev-vdW-DF2": -0.6, "RPBE": -6.8, "ωB97M-V on a cluster": -1.1}, "spread_in_decades": 2.0}, {"celsius": 600, "log10_per_second": {"r²SCAN+rVV10": 0.9, "CCSD(T) on a cluster": 0.1, "HSE06-D3(BJ)": -0.3, "rev-vdW-DF2": 0.3, "RPBE": -3.5, "ωB97M-V on a cluster": 0.0}, "spread_in_decades": 1.2}]}, {"of": "From the adsorbed complex over saddle 2. The molecule can desorb instead, so this doesn't rank gases by how readily they react.", "rates": [{"celsius": 25, "log10_per_second": {"r²SCAN+rVV10": 4.8, "CCSD(T) on a cluster": 4.2, "HSE06-D3(BJ)": 3.1, "rev-vdW-DF2": 4.2, "RPBE": null, "ωB97M-V on a cluster": 3.8}, "spread_in_decades": 1.7}, {"celsius": 250, "log10_per_second": {"r²SCAN+rVV10": 7.4, "CCSD(T) on a cluster": 7.1, "HSE06-D3(BJ)": 6.4, "rev-vdW-DF2": 7.1, "RPBE": null, "ωB97M-V on a cluster": 6.8}, "spread_in_decades": 1.0}, {"celsius": 600, "log10_per_second": {"r²SCAN+rVV10": 8.8, "CCSD(T) on a cluster": 8.6, "HSE06-D3(BJ)": 8.2, "rev-vdW-DF2": 8.6, "RPBE": null, "ωB97M-V on a cluster": 8.5}, "spread_in_decades": 0.6}]}, {"of": "Backwards from the path's end over saddle 2.", "rates": [{"celsius": 25, "log10_per_second": {"r²SCAN+rVV10": 8.7, "CCSD(T) on a cluster": 7.2, "HSE06-D3(BJ)": 7.4, "rev-vdW-DF2": 8.8, "RPBE": 6.9, "ωB97M-V on a cluster": 7.8}, "spread_in_decades": 1.6}, {"celsius": 250, "log10_per_second": {"r²SCAN+rVV10": 10.0, "CCSD(T) on a cluster": 9.1, "HSE06-D3(BJ)": 9.2, "rev-vdW-DF2": 10.0, "RPBE": 8.9, "ωB97M-V on a cluster": 9.5}, "spread_in_decades": 0.9}, {"celsius": 600, "log10_per_second": {"r²SCAN+rVV10": 10.6, "CCSD(T) on a cluster": 10.1, "HSE06-D3(BJ)": 10.2, "rev-vdW-DF2": 10.7, "RPBE": 10.0, "ωB97M-V on a cluster": 10.3}, "spread_in_decades": 0.6}]}]}, "states": {"about": "All of these are r²SCAN+rVV10's, unless a key names another method. An atom's number is its place in the cell, and a bonded neighbour is any atom within about 1.3 times the sum of the covalent radii, which at a saddle can be a mere contact. Energies count from the surface before the step, with any arriving gas far away. An imaginary wavenumber is from DFT's curvature along a direction that the optimiser's model gave, so its size is roughly a lower limit. Stiff vibrations are the harmonic ones above 1300 cm⁻¹, of the atoms around the reacting bonds alone. A slab's gap and edges are those of the whole thin slab at its k-points, surface states and underside included, so they aren't the material's own. Where a molecule has no bound empty level, its LUMO is a state of its box. The dipole is the whole cell's, and is positive where its positive end is on top. Bader's charges are from VASP's smooth valence density, in basins that critic2 found, and in tests lay up to 0.23 e from those of our DFT code (about 6% of Si's, and 10% of H's). ", "in_order": [{"state": "the surface before the step", "is": "a minimum", "lengths_Å": {"Si72–O70": 1.61}, "bonded_neighbours_Å": {"O70": "Si79 1.61, Si72 1.61", "Si72": "F92 1.56, F93 1.58, O60 1.60, O70 1.61"}, "bader_charges_e": {"O70": -1.61, "Si72": 3.27}, "gap_eV": {"r²SCAN+rVV10": 6.49, "HSE06-D3(BJ)": 7.63}, "band_edges_from_the_vacuum_eV": {"r²SCAN+rVV10": {"highest_filled": -8.84, "lowest_empty": -2.35}, "HSE06-D3(BJ)": {"highest_filled": -9.82, "lowest_empty": -2.19}}, "dipole_e_Å": -0.9, "angles_deg": {"Si72–O70–Si79": 128}}, {"state": "the arriving gas", "is": "a molecule of NOF", "lengths_Å": {"F96–N97": 1.54}, "stiff_vibrations_per_cm": [1976], "bonded_neighbours_Å": {"F96": "N97 1.54", "N97": "O98 1.13, F96 1.54"}, "bader_charges_e": {"F96": -0.39, "N97": 0.9}, "homo_lumo_gap_eV": {"r²SCAN+rVV10": 4.02, "HSE06-D3(BJ)": 5.59}}, {"state": "the adsorbed complex", "is": "a minimum off the path, the lowest that was found with the gas whole, which may lie at another site", "energy_eV": -0.36, "lengths_Å": {"F96–N97": 1.57, "F96–Si45": 3.08, "F96–Si67": 3.38}, "stiff_vibrations_per_cm": [1999], "bonded_neighbours_Å": {"Si45": "O59 1.61, O55 1.62, O38 1.64, O32 1.66", "Si67": "O76 1.61, O59 1.62, O73 1.63, O61 1.63", "F96": "N97 1.57", "N97": "O98 1.13, F96 1.57"}, "bader_charges_e": {"Si45": 3.24, "Si67": 3.25, "F96": -0.41, "N97": 0.95, "sum over the atoms from the gas": 0.0}, "gap_eV": {"r²SCAN+rVV10": 3.8, "HSE06-D3(BJ)": 5.48}, "dipole_e_Å": -0.87}, {"state": "the path's start", "is": "a minimum", "energy_eV": -0.25, "lengths_Å": {"Si72–F96": 2.65, "O70–N97": 2.58, "F96–N97": 1.62, "Si72–O70": 1.62}}, {"state": "saddle 1", "is": "a saddle", "energy_eV": -0.17, "lengths_Å": {"Si72–F96": 2.1, "O70–N97": 2.39, "F96–N97": 1.77, "Si72–O70": 1.65}, "angles_deg": {"N97–F96–Si72": 110, "O70–Si72–F96": 78, "F96–N97–O70": 68, "Si72–O70–N97": 102}, "stiff_vibrations_per_cm": [2169], "bonded_neighbours_Å": {"O70": "Si79 1.60, Si72 1.65", "Si72": "F92 1.57, F93 1.62, F96 2.10, O60 1.62, O70 1.65", "F96": "Si72 2.10", "N97": "O98 1.10"}, "bader_charges_e": {"O70": -1.58, "Si72": 3.28, "F96": -0.58, "N97": 1.04, "sum over the atoms from the gas": -0.03}, "gap_eV": {"r²SCAN+rVV10": 2.85, "HSE06-D3(BJ)": 4.44}, "dipole_e_Å": -0.68}, {"state": "intermediate 1", "is": "a minimum", "energy_eV": -0.21, "lengths_Å": {"Si72–F96": 1.82, "O70–N97": 2.22, "F96–N97": 1.95, "Si72–O70": 1.7}}, {"state": "saddle 2", "is": "a saddle", "energy_eV": 0.0, "lengths_Å": {"Si72–F96": 1.62, "O70–N97": 1.9, "F96–N97": 2.33, "Si72–O70": 2.01}, "angles_deg": {"N97–F96–Si72": 102, "O70–Si72–F96": 79, "F96–N97–O70": 66, "Si72–O70–N97": 105}, "stiff_vibrations_per_cm": [2166], "bonded_neighbours_Å": {"O70": "Si79 1.61, Si72 2.01", "Si72": "F93 1.59, F92 1.60, F96 1.62, O60 1.63, O70 2.01", "F96": "Si72 1.62", "N97": "O98 1.10"}, "bader_charges_e": {"O70": -1.33, "Si72": 3.29, "F96": -0.81, "N97": 1.02, "sum over the atoms from the gas": -0.27}, "gap_eV": {"r²SCAN+rVV10": 2.55, "HSE06-D3(BJ)": 4.14}, "dipole_e_Å": -0.73}, {"state": "the path's end", "is": "a minimum", "energy_eV": -0.17, "lengths_Å": {"Si72–F96": 1.57, "O70–N97": 1.66, "F96–N97": 2.79, "Si72–O70": 2.75}, "stiff_vibrations_per_cm": [2001], "bonded_neighbours_Å": {"O70": "Si79 1.61, N97 1.66", "Si72": "F93 1.56, F92 1.57, F96 1.57, O60 1.61", "F96": "Si72 1.57", "N97": "O98 1.13, O70 1.66"}, "bader_charges_e": {"O70": -1.15, "Si72": 3.28, "F96": -0.83, "N97": 0.89, "sum over the atoms from the gas": -0.45}, "gap_eV": {"r²SCAN+rVV10": 3.39, "HSE06-D3(BJ)": 4.89}, "dipole_e_Å": -0.84}]}, "structures": {"about": "Positions in Å of the reacting groups and the atoms that hold them, with the vacuum along +z. The minima and saddles are r²SCAN+rVV10's. The slab is periodic in its plane, so two bonded atoms may be printed a cell apart.", "the path's start": "O60 8.06 5.92 13.04; O70 9.82 6.50 15.07; Si72 8.58 5.61 14.53; Si79 11.41 6.36 14.92; F92 7.41 5.60 15.56; F93 9.20 4.15 14.50; F96 7.80 8.13 14.79; N97 9.13 8.99 15.11; O98 9.13 9.31 16.18", "saddle 1": "O60 8.03 5.92 13.05; O70 9.84 6.58 15.12; Si72 8.50 5.78 14.59; Si79 11.42 6.36 14.94; F92 7.37 5.53 15.65; F93 9.18 4.32 14.54; F96 7.77 7.74 14.80; N97 9.11 8.86 15.11; O98 9.05 9.20 16.16", "saddle 2": "O60 7.96 5.97 13.07; O70 9.63 6.89 14.84; Si72 7.89 5.89 14.70; Si79 11.19 6.50 14.80; F92 6.47 5.16 14.90; F93 8.80 4.71 15.27; F96 7.40 7.23 15.46; N97 9.14 8.72 15.00; O98 9.45 9.12 15.98", "the path's end": "O60 7.78 5.91 13.04; O70 9.68 7.18 14.76; Si72 7.33 5.77 14.58; Si79 11.18 6.61 14.83; F92 5.94 5.04 14.65; F93 8.38 4.92 15.36; F96 7.08 7.15 15.30; N97 9.31 8.79 14.96; O98 9.45 9.11 16.03"}, "notes_on_the_results": {"doubts": ["This is one patch of 1.5 nm² of one glass, whose sites differ from each other and from other patches'. It has strained small rings, and hollows about 5 Å deep. Its highest filled level lies at its back."]}, "run_times": ["search for the lowest product with the learned potential PET-MAD and D3(BJ), 2 runs (98 atoms): 561 to 625 s each on 16 vCPUs (AMD EPYC).", "search for the step's paths with the learned potential PET-MAD and D3(BJ) (98 atoms): 2,589 s on 16 vCPUs (Intel Xeon).", "starts for a second search with the learned potential PET-MAD and D3(BJ) (98 atoms): 358 s on 8 vCPUs (AMD EPYC).", "searches for saddles and their ends with a learned potential, and not DFT (98 atoms): 116 s on one shared H100.", "single points on a second search's paths with the learned potential PET-MAD and D3(BJ) (98 atoms): 91 s on 4 vCPUs (AMD EPYC).", "first guesses at the step's saddles with the learned potential PET-MAD and D3(BJ) (98 atoms): 373 s on 16 vCPUs (Intel Xeon).", "relaxations with a learned potential, and not DFT (98 atoms): 34 s on one shared H100.", "checks of the proposed structures with the learned potential PET-MAD and D3(BJ) (98 atoms): 19 s on 8 vCPUs (AMD EPYC).", "single points of a molecule or a capped cluster in HSE06-D3(BJ), ωB97M-V, r²SCAN+rVV10, in a triple-zeta basis, in PySCF, 6 runs (3 to 13 atoms): 19 to 140 s each on 8 vCPUs (AMD EPYC).", "CCSD(T) of a molecule or a capped cluster in a triple-zeta basis, with MP2 in a quadruple-zeta one, in PySCF, 2 runs (3 to 10 atoms): 12 to 128 s each on 8 vCPUs (AMD EPYC).", "CCSD(T) of a molecule or a capped cluster in a triple-zeta basis, with MP2 in a quadruple-zeta one, in PySCF, 4 runs (13 atoms): 569 to 725 s each on 16 vCPUs (AMD EPYC)."]}